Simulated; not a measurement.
{"material": "amorphous Si₈₃Zr₉Al₈ oxide", "nominal_atomic_percent": {"Al": 2.7, "O": 66.22, "Si": 28.04, "Zr": 3.04}, "how_its_cells_were_made": "The learned potential PET-MAD-S 1.6 cooled 6 melts of about 99 atoms (starting temperature 4100 to 4500 K) at 91 to 99 K/ps, with its pressure corrected to DFT's, to 45% of their starting temperature, and then to 300 K in a few ps. VASP, in r²SCAN+rVV10 without spin, then relaxed each glass's atoms and volume at 0 K. Springs kept the hot anions from pairing. So fast a quench leaves more disorder than a real glass has, and the composition may really crystallise or unmix.", "cell": "Number 2 of 6. One cell's values scatter about the glass's.", "atoms_in_the_cell": {"Al": 4, "O": 68, "Si": 28, "Zr": 3}, "structure": {"method": "A learned potential's quench, last relaxed in r²SCAN+rVV10 by our DFT code.", "cubic_cell_side_angstrom": 11.44, "positions_angstrom": {"Al": [[3.32, 2.02, 3.07], [5.64, 0.07, 7.46], [8.13, 10.11, 9.87], [5.88, 2.55, 2.3]], "O": [[7.44, 8.28, 3.39], [3.02, 0.85, 4.28], [9.21, 0.1, 2.82], [4.92, 8.81, 7.33], [9.2, 1.38, 0.67], [6.6, 9.6, 10.55], [5.73, 5.47, 10.91], [3.58, 3.95, 11.03], [2.83, 8.86, 5.65], [10.22, 7.62, 0.92], [0.72, 2.28, 7.98], [9.67, 6.71, 4.2], [5.06, 10.98, 8.95], [8.48, 3.11, 10.42], [7.82, 6.85, 0.04], [1.59, 5.06, 0.88], [5.26, 9.02, 4.73], [5.68, 5.4, 4.39], [7.89, 4.91, 5.79], [3.92, 6.42, 7.65], [9.43, 10.84, 6.19], [5.83, 3.21, 0.74], [6.95, 0.13, 1.16], [10.38, 4.09, 8.88], [7.04, 10.89, 6.54], [0.48, 5.48, 3.12], [10.34, 1.39, 4.9], [5.56, 3.31, 9.46], [4.24, 11.04, 6.26], [2.04, 3.13, 2.68], [5.61, 1.75, 7.33], [10.86, 10.11, 1.26], [1.15, 3.56, 10.24], [3.41, 4.85, 5.42], [1.75, 8.54, 8.07], [3.01, 2.05, 6.63], [8.28, 9.38, 8.28], [6.11, 7.23, 9.13], [5.38, 9.81, 2.28], [4.64, 3.26, 3.47], [4.73, 1.11, 2.19], [3.97, 8.87, 10.2], [1.66, 6.62, 6.28], [2.18, 4.37, 7.55], [8.41, 8.54, 5.76], [10.65, 1.71, 9.99], [6.26, 6.81, 6.52], [5.6, 4.32, 6.92], [9.86, 9.26, 3.69], [0.88, 3.12, 5.5], [0.29, 10.95, 3.56], [9.93, 3.39, 6.48], [1.59, 11.39, 6.34], [7.68, 2.34, 5.48], [9.32, 5.48, 2.02], [9.54, 9.45, 10.59], [0.23, 8.89, 5.92], [10.16, 3.95, 4.0], [9.9, 5.35, 10.99], [3.22, 5.43, 2.94], [6.99, 10.86, 3.96], [4.57, 11.01, 0.08], [7.71, 3.22, 7.89], [7.49, 2.0, 2.8], [2.23, 6.06, 10.03], [8.29, 0.44, 9.79], [7.95, 5.44, 9.31], [0.7, 8.7, 10.91]], "Si": [[2.84, 5.6, 6.74], [9.14, 4.48, 9.85], [8.26, 9.8, 6.78], [0.01, 2.93, 9.29], [5.19, 3.95, 10.91], [8.34, 3.49, 6.43], [4.22, 4.79, 4.03], [5.38, 11.19, 1.43], [9.27, 6.35, 0.64], [9.11, 1.6, 10.49], [6.3, 9.45, 3.58], [4.3, 9.37, 5.95], [10.46, 10.43, 2.73], [8.19, 0.92, 1.79], [2.14, 4.67, 10.85], [6.91, 6.31, 10.22], [10.68, 8.96, 0.11], [2.95, 0.64, 5.84], [5.32, 7.29, 7.74], [10.29, 5.44, 3.33], [5.09, 10.06, 10.26], [6.07, 3.12, 7.96], [10.74, 2.95, 5.15], [6.35, 5.34, 5.89], [1.79, 4.73, 2.43], [1.56, 8.23, 6.5], [8.84, 8.11, 4.25], [1.7, 2.97, 6.91]], "Zr": [[2.22, 8.02, 9.89], [8.27, 0.63, 4.87], [11.39, 10.8, 5.48]]}}, "density": {"method": "The volume that VASP's r²SCAN+rVV10 gave after the learned potential's quench.", "known_error": "It was 4% from the measured density (root mean square) in 45 oxide glasses and dense films.", "g_per_cm3": 2.5}, "thermal_conductivity": {"method": "Calculated by the harmonic theory of Allen and Feldman, in r²SCAN+rVV10 without spin, by our plane-wave PAW DFT code. That relaxed the cell's atoms again at its volume, to 0.003 eV/Å, and found its force constants by perturbation theory, at 500 eV and Γ. They were interpolated to 4×4×4 wavevectors, with the long-ranged forces of the Born charges. A mode's diffusivity sums its couplings to the others by the heat flux, and we gave that sum's delta function a Gaussian's standard deviation of 1.4 meV, which is four spacings of the lower half of the modes. The modes have Bose–Einstein statistics, and the structure is frozen at every temperature. Anharmonicity, the long free paths of sound waves, any electrons' heat and a film's interfaces are left out.", "known_error": "It usually reads low, and it failed its check on films. For about 55 bulk oxide glasses at room temperature, it gave a median 0.8 of the measured value, and 0.65 to 1.1 for eight in ten. About a quarter of those were measured as diffusivities, which we multiplied by our own heat capacities. For 19 oxide and nitride films the median was 0.8 too, but that range was 0.5 to 1.6, and it predicted the changes between one laboratory's films no better than assuming none. In–Zn and In–Ga–Zn oxides read 0.45 to 0.75, and no oxide of Hf or Zr could be checked. Other temperatures are nearly unchecked, and the cold values can be much lower still, as Si₃N₄'s was at 100 K.", "at_300_k_w_per_m_k": 0.837, "along_x_y_and_z_at_300_k_w_per_m_k": [0.854, 0.797, 0.861], "by_temperature_w_per_m_k": {"100 K": 0.424, "150 K": 0.584, "200 K": 0.695, "250 K": 0.776, "300 K": 0.837, "400 K": 0.924, "500 K": 0.979, "600 K": 1.02}}, "dielectric_response": {"method": "Perturbation theory in r²SCAN+rVV10 by our DFT code, on a shifted 2×2×2 mesh, with the ions' part from the harmonic modes at Γ. One soft mode can dominate that part in a cell.", "known_error": "These weren't themselves checked against measurements. In 356 oxide cells both constants were a median 2% above those of a method in VASP, whose static constant erred by about 25% against measured oxides. That one was 1.6 to 1.8 times too high for five of nine films with much La or Zr, and only 0.4 to 0.6 of the four highest measured constants, those of Nb₂O₅, SrTa₂O₆, LaLuO₃ and a bismuth borate.", "electronic_dielectric_constant": 2.33, "static_dielectric_constant": 4.73, "mean_born_charges_e": {"Al": 2.71, "O": -1.68, "Si": 3.26, "Zr": 4.13}}, "run_times": ["r²SCAN+rVV10 relaxation, perturbation theory with a field and Allen–Feldman sums in our DFT code (103 atoms): 559 s on 16 vCPUs (AMD EPYC)."]}